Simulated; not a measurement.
{"reaction": "[Hf(OH)₄(H₂O)₂] + C₄H₆O₆ ⇌ [Hf(C₄H₃O₆)(OH)(H₂O)₄] + H₂O", "what": "Exchange of hydroxide, oxide or water for C₄H₆O₆, to give Hf(IV) with 1 × L-tartrate, at a net charge of 0", "ligand": {"name": "L-tartrate", "as_a_neutral_molecule": "C₄H₆O₆", "SMILES_without_its_movable_protons,_and_with_its_donors_numbered": "[O-:2]C(=[O:3])[C@H]([O-:1])[C@@H]([O-:6])C([O-:4])=[O:5]"}, "about": "An equilibrium in water at 25 °C and infinite dilution, of the sort that decides what wet etches, cleans and polishes dissolve and keep in solution. A complex here has one central atom, and is given in its lowest form found, with whatever number of bound waters that has. Ions and ligands are crossed to fill series, so many of these species would really precipitate, polymerise or react further, or form too slowly to be seen, and none of that is considered.", "series": ["Exchange of hydroxide, oxide or water for C₄H₆O₆, to give M(IV) with 1 × L-tartrate, at a net charge of 0", "Exchange of hydroxide, oxide or water for L, with a charge of 0, to give Hf(IV) with 1 × L, at a net charge of 0", "Exchange of hydroxide, oxide or water for C₄H₆O₆, to give Hf(IV) with n × L-tartrate, at a net charge of 0", "Exchange of hydroxide, oxide or water for C₄H₆O₆, to give Hf(IV) with 1 × L-tartrate, at a net charge of q"], "method": {"solvent": "There are two models of the water, both inside a continuum. The fuller one gives each solute 12 explicit outer waters, beyond any that are bound to its centre. The other has no outer waters. The continuum has no hydrogen bonds, and hydrates small or highly charged ions too weakly, so without outer waters a reaction that neutralises charge is often too favourable by many powers of ten.", "structures": "The learned potential OrbMol-v2, with a cheap continuum and corrections from DFT, searched the number of bound waters, the donors, the protons' places, the shape and the conformation. The lowest forms were then relaxed in B3LYP-D4 by PySCF, in C-PCM water with SMD's radii, with def2-SVP on H to F, def2-TZVP on heavier atoms (less the main groups' f functions), and diffuse functions on N, chalcogens and halogens. They were ranked by their free energy in ωB97M-V, the main method, less 8 kJ/mol for each bound water, which is our estimate of its gain from outer waters. The lowest was given outer waters, as were any close second and any likely form with one or two more bound waters, which may last only among outer ones. The lowest of those was then taken, by that method and the potential's vibrations, or by DFT's own where those were in doubt. It's used in every method. The model with no outer waters uses the form from which that cluster was begun, which needn't be its own lowest. Except under its clusters, a species is described below as it is with no outer waters.", "outer_waters": "The learned potential searched about 250 arrangements of the outer waters on that form, and B3LYP-D4 relaxed the whole of the likeliest cluster in which the solute keeps its protons and ligands. Its vibrations are from one-sided differences of DFT's forces, less the potential's estimate of their anharmonic error. A solute X has the chemical potential of X(H₂O)₁₂, less that of (H₂O)₁₂ at a twelfth of the liquid's concentration. One minimum so stands for the liquid's many arrangements. Bound waters may come off as it relaxes, which leaves more than 12 outer ones, and those further ones are subtracted at water's own chemical potential. The solute's conformation isn't searched again among the waters, so it may keep an inner hydrogen bond that they would really open. A free ligand, or an ion with only water's ligands, usually has the mean of two or three independent searches. Any CCSD(T) value with outer waters is ωB97M-V's, plus what CCSD(T) changes in the reaction without them, in which each proton is for this counted as H₃O⁺ less H₂O. There is none if a species has another form among the waters.", "free_energies": "All methods share the terms for nuclear motion: a rigid rotor with B3LYP-D4's unscaled harmonic vibrations, from differences of its forces, with Grimme's free-rotor entropy for modes under about 100 cm⁻¹. Small imaginary wavenumbers, which waters' nearly free turns often give, count as real. The terms include the spin's multiplicity and the symmetry number, which for a complex and its clusters is that of its donors on the nearest ideal polyhedron, halved if it's chiral and its ligand isn't. A linear complex has the whole molecule's, if that is larger. Other forms, conformers and orbital degeneracy aren't counted. Solutes are at 1 mol/L, and water is the pure liquid.", "stand_ins": "So it searched again, with a closed-shell element standing in for the centre, for the outer waters of [Hf(OH)₄(H₂O)₂], and for the outer waters of [Hf(C₄H₃O₆)(OH)(H₂O)₃]. DFT relaxed both results with the real element, and the second was taken if it was clearly lower or a new form.", "energies": "Final energies are single points by PySCF, in the def2-TZVPD basis with density fitting, in SMD's continuum of water at 25 °C, with SMD18's radii for Br and I and at least 2 Å for each metal. Elements past Kr have def2's scalar-relativistic core potentials, and there is no other relativity, no spin–orbit coupling and no counterpoise correction. The second continuum is C-PCM, with 1.2 times the van der Waals radii (1.32 Å for H, and at least 2.4 Å for metals) and no surface tensions. The values in a vacuum are on the same structures. There most ions with two or more negative charges don't bind their last electrons, which only the basis holds in.", "water": "With outer waters, a water molecule's chemical potential is the step from (H₂O)₁₂ to (H₂O)₁₃, by the means of about 16 searches of each. Without them, it's that of one molecule in the continuum, at 55.34 mol/L.", "properties": "Charges, spins and Wiberg's bond orders are of ωB97M-V's orbitals in SMD, in intrinsic atomic orbitals that are built on the free atoms' Hartree–Fock orbitals. The frontier levels are that calculation's too, where the lowest empty one is often a diffuse state, and the dipole is about the centre of mass.", "tests": "Of 464 species that were searched again with twice the starts, 13 came out over 14 kJ/mol lower with outer waters, which is 2.5 powers of ten in a constant, and 13 as much higher. The largest fall was 25 kJ/mol. Of 925 searches of outer waters on ions that had several, 1 ended over 25 kJ/mol above their middle one, or the lower of two. Such a stray is left out, but wouldn't be noticed in a complex with a ligand, which nearly always has only one. In 189 reactions with no outer waters, ωB97M-V/def2-QZVPPD was 2.9 kJ/mol from the main method on average (4.2% of their free energies' mean size). In 189 reactions with no outer waters, ωB97M-V by Psi4 was 0.9 kJ/mol from the main method on average (1.3% of their free energies' mean size).", "runs": "The runs below include those on rival forms, whose warnings needn't apply to the forms that are used."}, "results": [{"model": "with 12 outer waters", "equation": "[Hf(OH)₄(H₂O)₂] + C₄H₆O₆ ⇌ [Hf(C₄H₃O₆)(OH)(H₂O)₄] + H₂O", "known_error": "We found too few measured constants of this sort to check it. As a rough guide, this is the check of our binding constants. Against 553 binding constants that were measured, or follow from measured constants, ωB97M-V's values with 12 outer waters were 2.5 powers of ten off on average (50% of their mean size), with a mean error of +1.8.", "scatter": "Independent searches of one solute's outer waters scatter by about 6 kJ/mol, which here is a standard deviation of about 1.3 in the value.", "log₁₀ K of exchange": {"ωB97M-V": 10.5, "PBE0-D3(BJ)": 7.6, "r²SCAN-D4": 8.8}, "agreement": "The 3 methods agree in sign, and span 2.9, or 28% of ωB97M-V's value. They share the structures and the model of the water, whose errors aren't in that spread."}, {"model": "with no outer waters", "equation": "[Hf(OH)₄(H₂O)₂] + C₄H₆O₆ ⇌ [Hf(C₄H₃O₆)(OH)(H₂O)₃] + 2 H₂O", "known_error": "We found too few measured constants of this sort to check it. As a rough guide, this is the check of our binding constants. Against 553 binding constants that were measured, or follow from measured constants, ωB97M-V's values with no outer waters were 9.3 powers of ten off on average (185% of their mean size), with a mean error of +9.3.", "log₁₀ K of exchange": {"ωB97M-V": 10.8, "PBE0-D3(BJ)": 9.7, "r²SCAN-D4": 10.0, "LC-ωPBE-D3(BJ)": 11.0}, "agreement": "The 4 methods agree in sign, and span 1.3, or 12% of ωB97M-V's value. They share the structures and the model of the water, whose errors aren't in that spread.", "in_another_continuum": {"ωB97M-V in C-PCM": 8.2}}], "free_energy's_parts_kJ_per_mol": {"ωB97M-V energy in a vacuum": 29.8, "ωB97M-V SMD solvation": -97.2, "B3LYP-D4 nuclear motion, with spin and symmetry": 5.8, "total with no outer waters": -61.6, "ωB97M-V change to the model with outer waters": 1.5, "total with 12 outer waters": -60.1}, "species": [{"species": "[Hf(OH)₄(H₂O)₂]", "spin": "singlet", "coordination_number": 6, "shape": "distorted octahedral", "opposite_each_other": ["H₂O and OH", "H₂O and OH", "OH and OH"], "bonds_to_the_centre": [{"donor": "OH", "B3LYP-D4_lengths_Å": [2.021, 2.024, 2.038, 2.04], "ωB97M-V_bond_orders": [0.82, 0.81, 0.76, 0.76]}, {"donor": "H₂O", "B3LYP-D4_lengths_Å": [2.356, 2.368], "ωB97M-V_bond_orders": [0.29, 0.28]}], "ωB97M-V_charges_e": {"Hf": 1.69, "H₂O, on average": 0.17, "OH, on average": -0.51}, "most_positive_proton": {"on": "O", "ωB97M-V_charge_e": 0.435, "B3LYP-D4_bond_length_Å": 0.971}, "ωB97M-V_levels_eV": {"highest filled": -10.552, "lowest empty": 0.599}, "ωB97M-V_dipole_D": 15.72, "ωB97M-V_SMD_solvation_energy_kJ_per_mol": -217.2, "B3LYP-D4_zero_point_energy_kJ_per_mol": 253.5, "symmetry_number": 2, "searched": {"relaxations by the learned potential": 264, "constitutions ranked by DFT": 9, "forms that DFT began to relax": 6}, "other_forms": [{"form": "[Hf(OH)₄(H₂O)]", "spin": "singlet", "shape": "trigonal bipyramidal", "donors": {"OH": 4, "H₂O": 1}, "free_energy_above_it_with_no_outer_waters_kJ_per_mol": {"ωB97M-V": 10.7, "PBE0-D3(BJ)": 4.7, "r²SCAN-D4": 11.2, "LC-ωPBE-D3(BJ)": 7.1}}], "its_clusters_with_outer_waters": [{"hydrogen_bonds_given_to_the_outer_waters": 7, "hydrogen_bonds_taken_from_them": 5, "ωB97M-V_charge_on_them_e": 0.03, "B3LYP-D4_bonds_to_the_centre_Å": {"OH": [1.998, 2.036, 2.067, 2.097], "H₂O": [2.283, 2.369]}, "ωB97M-V_chemical_potential_less_that_with_no_outer_waters_kJ_per_mol": -18.2}, {"hydrogen_bonds_given_to_the_outer_waters": 8, "hydrogen_bonds_taken_from_them": 5, "ωB97M-V_charge_on_them_e": 0.0, "B3LYP-D4_bonds_to_the_centre_Å": {"OH": [2.013, 2.021, 2.071, 2.114], "H₂O": [2.293, 2.334]}, "ωB97M-V_chemical_potential_less_that_with_no_outer_waters_kJ_per_mol": -17.4}, {"hydrogen_bonds_given_to_the_outer_waters": 6, "hydrogen_bonds_taken_from_them": 4, "ωB97M-V_charge_on_them_e": 0.13, "B3LYP-D4_bonds_to_the_centre_Å": {"OH": [2.0, 2.057, 2.061, 2.087], "H₂O": [2.28, 2.326]}, "ωB97M-V_chemical_potential_less_that_with_no_outer_waters_kJ_per_mol": -18.5}]}, {"species": "C₄H₆O₆", "spin": "singlet", "the_ligands'_movable_protons_are_on": {"carboxyl O": 2, "alcohol O": 2}, "most_positive_proton": {"on": "O", "ωB97M-V_charge_e": 0.438, "B3LYP-D4_bond_length_Å": 0.977}, "ωB97M-V_most_negative_donor's_charge_e": -0.63, "ωB97M-V_levels_eV": {"highest filled": -10.452, "lowest empty": 0.773}, "ωB97M-V_dipole_D": 5.71, "ωB97M-V_SMD_solvation_energy_kJ_per_mol": -78.4, "B3LYP-D4_zero_point_energy_kJ_per_mol": 299.2, "symmetry_number": 1, "searched": {"relaxations by the learned potential": 220, "constitutions ranked by DFT": 1, "forms that DFT began to relax": 5}, "its_clusters_with_outer_waters": [{"hydrogen_bonds_given_to_the_outer_waters": 3, "hydrogen_bonds_taken_from_them": 6, "ωB97M-V_charge_on_them_e": 0.05, "ωB97M-V_chemical_potential_less_that_with_no_outer_waters_kJ_per_mol": 4.9}, {"hydrogen_bonds_given_to_the_outer_waters": 4, "hydrogen_bonds_taken_from_them": 5, "ωB97M-V_charge_on_them_e": 0.13, "ωB97M-V_chemical_potential_less_that_with_no_outer_waters_kJ_per_mol": 5.6}, {"hydrogen_bonds_given_to_the_outer_waters": 3, "hydrogen_bonds_taken_from_them": 4, "ωB97M-V_charge_on_them_e": 0.14, "ωB97M-V_chemical_potential_less_that_with_no_outer_waters_kJ_per_mol": -3.9}]}, {"species": "[Hf(C₄H₃O₆)(OH)(H₂O)₃]", "spin": "singlet", "coordination_number": 7, "shape": "capped octahedral", "opposite_each_other": ["H₂O and carboxyl O of C₄H₃O₆"], "bonds_to_the_centre": [{"donor": "alcohol O of C₄H₃O₆", "B3LYP-D4_lengths_Å": [2.045], "ωB97M-V_bond_orders": [0.72]}, {"donor": "carboxyl O of C₄H₃O₆", "B3LYP-D4_lengths_Å": [2.151, 2.218], "ωB97M-V_bond_orders": [0.51, 0.42]}, {"donor": "OH", "B3LYP-D4_lengths_Å": [2.03], "ωB97M-V_bond_orders": [0.81]}, {"donor": "H₂O", "B3LYP-D4_lengths_Å": [2.257, 2.272, 2.286], "ωB97M-V_bond_orders": [0.36, 0.36, 0.34]}], "ωB97M-V_charges_e": {"Hf": 1.75, "C₄H₃O₆": -1.91, "H₂O, on average": 0.21, "OH": -0.48}, "the_ligands'_movable_protons_are_on": {"alcohol O": 1}, "most_positive_proton": {"on": "O", "ωB97M-V_charge_e": 0.448, "B3LYP-D4_bond_length_Å": 0.972}, "ωB97M-V_levels_eV": {"highest filled": -9.598, "lowest empty": 0.543}, "ωB97M-V_dipole_D": 25.6, "ωB97M-V_SMD_solvation_energy_kJ_per_mol": -331.2, "B3LYP-D4_zero_point_energy_kJ_per_mol": 436.5, "symmetry_number": 1, "searched": {"relaxations by the learned potential": 792, "constitutions ranked by DFT": 96, "forms that DFT began to relax": 20}, "other_forms": [{"form": "[Hf(C₄H₄O₆)(OH)₂(H₂O)₂]", "spin": "singlet", "shape": "pentagonal bipyramidal", "donors": {"carboxyl O of C₄H₄O₆": 2, "alcohol OH of C₄H₄O₆": 1, "H₂O": 2, "OH": 2}, "the_ligands'_movable_protons_are_on": {"alcohol O, bound to the centre": 1, "alcohol O": 1}, "free_energy_above_it_with_no_outer_waters_kJ_per_mol": {"ωB97M-V": 4.5, "PBE0-D3(BJ)": 4.4, "r²SCAN-D4": 5.2, "LC-ωPBE-D3(BJ)": 4.4}}, {"form": "[Hf(C₄H₄O₆)(OH)₂(H₂O)]", "spin": "singlet", "shape": "octahedral", "donors": {"carboxyl O of C₄H₄O₆": 2, "alcohol OH of C₄H₄O₆": 1, "H₂O": 1, "OH": 2}, "the_ligands'_movable_protons_are_on": {"alcohol O, bound to the centre": 1, "alcohol O": 1}, "free_energy_above_it_with_no_outer_waters_kJ_per_mol": {"ωB97M-V": 0.5, "PBE0-D3(BJ)": -7.2, "r²SCAN-D4": 1.2, "LC-ωPBE-D3(BJ)": -6.0}}], "B3LYP-D4_harmonic_wavenumbers_cm⁻¹": "40 64 71 74 110 119 128 141 155 172 181 186 199 208 223 240 247 274 279 286 301 305 327 341 344 350 360 366 386 430 481 518 522 561 568 576 593 604 645 740 768 866 878 971 1047 1112 1134 1192 1291 1306 1319 1325 1382 1431 1549 1563 1572 1649 1667 3005 3058 3673 3733 3738 3742 3810 3820 3822 3833", "B3LYP-D4_atoms_Å": "Hf 0.000 0.000 0.000; O -2.022 -0.815 0.412; C -2.170 -1.427 1.544; O -3.223 -1.947 1.927; C -0.876 -1.481 2.377; O -0.050 -0.413 2.002; C -0.115 -2.811 2.139; O -0.788 -3.899 2.732; C 0.171 -3.093 0.655; O 0.485 -2.094 -0.098; O 0.116 -4.261 0.258; H -1.133 -1.436 3.449; H 0.878 -2.666 2.609; O -1.008 -0.441 -2.004; O 1.515 0.300 -1.317; O -1.282 1.848 -0.187; O 1.222 1.614 1.031; H -0.681 -4.655 2.126; H -0.764 0.097 -2.775; H -1.975 -0.533 -2.014; H 2.413 0.537 -1.048; H -2.120 1.783 -0.676; H -0.871 2.691 -0.442; H 1.558 2.362 0.510; H 0.894 1.974 1.872", "forms_compared_with_outer_waters": {"about": "Each is from its own search, and as DFT left it. Their free energies are by ωB97M-V and the learned potential's vibrations, and are unsure by about 10 kJ/mol. ", "forms": [{"form": "[Hf(C₄H₃O₆)(OH)(H₂O)₄]", "spin": "singlet", "shape": "square antiprismatic", "donors": {"carboxyl O of C₄H₃O₆": 2, "alcohol O of C₄H₃O₆": 1, "H₂O": 4, "OH": 1}, "the_ligands'_movable_protons_are_on": {"alcohol O": 1}, "free_energy_kJ_per_mol": 0}, {"form": "[Hf(C₄H₃O₆)(OH)(H₂O)₃]", "spin": "singlet", "shape": "capped octahedral", "donors": {"carboxyl O of C₄H₃O₆": 2, "alcohol O of C₄H₃O₆": 1, "H₂O": 3, "OH": 1}, "the_ligands'_movable_protons_are_on": {"alcohol O": 1}, "free_energy_kJ_per_mol": 2}, {"form": "[Hf(C₄H₄O₆)(OH)₂(H₂O)₂]", "spin": "singlet", "shape": "pentagonal bipyramidal", "donors": {"carboxyl O of C₄H₄O₆": 2, "alcohol OH of C₄H₄O₆": 1, "H₂O": 2, "OH": 2}, "the_ligands'_movable_protons_are_on": {"alcohol O, bound to the centre": 1, "alcohol O": 1}, "free_energy_kJ_per_mol": 9}]}, "its_clusters_with_outer_waters": [{"its_form_in_this_cluster": {"form": "[Hf(C₄H₃O₆)(OH)(H₂O)₄]", "spin": "singlet", "shape": "square antiprismatic", "donors": {"carboxyl O of C₄H₃O₆": 2, "alcohol O of C₄H₃O₆": 1, "H₂O": 4, "OH": 1}, "the_ligands'_movable_protons_are_on": {"alcohol O": 1}}, "hydrogen_bonds_given_to_the_outer_waters": 6, "hydrogen_bonds_taken_from_them": 7, "ωB97M-V_charge_on_them_e": -0.03, "B3LYP-D4_bonds_to_the_centre_Å": {"alcohol O of C₄H₃O₆": [2.104], "carboxyl O of C₄H₃O₆": [2.205, 2.225], "OH": [2.135], "H₂O": [2.247, 2.266, 2.317, 2.322]}, "ωB97M-V_chemical_potential_less_that_with_no_outer_waters_kJ_per_mol": -32.4}], "the_first_cluster's_B3LYP-D4_atoms_Å": "Hf 0.000 0.000 0.000; O -1.810 -1.281 0.184; C -2.067 -1.828 1.314; O -3.046 -2.563 1.531; C -1.003 -1.518 2.372; O -0.409 -0.298 2.042; C 0.079 -2.631 2.385; O -0.403 -3.794 3.027; C 0.607 -2.986 0.987; O 0.844 -2.031 0.164; O 0.784 -4.187 0.727; H -1.460 -1.495 3.375; H 0.934 -2.210 2.944; O -0.491 -0.881 -2.029; O 1.085 1.123 -1.456; O -1.773 1.232 -0.621; O 0.197 2.078 1.017; H -0.094 -4.553 2.495; H 0.211 -0.885 -2.709; H -1.051 -1.694 -2.165; H 1.816 1.654 -1.112; H -2.635 0.788 -0.831; H -1.572 1.878 -1.348; H 0.209 2.810 0.381; H -0.585 2.238 1.614; O 2.118 0.154 0.927; H 2.389 1.066 1.112; H 2.896 -0.288 0.474; O -4.219 0.147 -0.964; H -4.837 0.508 -1.618; H -4.288 -0.843 -1.028; O -1.949 -3.088 -2.484; H -1.258 -3.778 -2.282; H -2.137 -3.185 -3.430; O 4.577 -0.472 -2.817; H 4.990 0.390 -2.976; H 3.651 -0.380 -3.147; O -0.700 2.813 -2.525; H -0.924 2.558 -3.433; H 0.060 2.223 -2.263; O -4.296 -2.589 -0.976; H -3.522 -2.828 -1.532; H -3.940 -2.654 -0.058; O 2.159 -2.881 -2.226; H 2.109 -2.105 -2.816; H 1.784 -2.556 -1.381; O 1.900 -0.309 -3.486; H 1.702 0.115 -4.335; H 1.648 0.349 -2.766; O 4.208 -1.044 -0.170; H 5.017 -0.794 0.301; H 4.376 -0.811 -1.120; O -1.852 1.862 2.756; H -2.728 1.708 2.334; H -1.399 0.986 2.669; O 0.115 -4.753 -1.956; H 0.269 -4.698 -0.989; H 0.826 -4.165 -2.299; O 0.306 -3.911 5.713; H 0.079 -3.901 4.756; H 1.203 -4.275 5.746; O -4.329 1.139 1.657; H -5.055 1.780 1.704; H -4.344 0.806 0.731"}], "run_times": ["a search by a learned potential (OrbMol-v2, with a cheap continuum), with single points by B3LYP-D4 in C-PCM water in PySCF, 2 runs (3 to 18 atoms): 18 to 164 s each on 8 vCPUs (AMD EPYC).", "relaxation of the likeliest forms by B3LYP-D4 in C-PCM water, in PySCF, 2 runs (16 to 18 atoms): 200 to 314 s each on 8 vCPUs (AMD EPYC).", "a search by a learned potential (OrbMol-v2, with a cheap continuum), with single points and forces by B3LYP-D4 in C-PCM water in PySCF (21 atoms): 214 s on 8 vCPUs (AMD EPYC).", "relaxation of the likeliest forms by B3LYP-D4 in C-PCM water, in PySCF (3 atoms): 17 s on 4 vCPUs (AMD EPYC).", "vibrations by B3LYP-D4 in C-PCM water, in PySCF, 2 runs (3 to 12 atoms): 5 to 464 s each on 4 vCPUs (AMD EPYC).", "def2-TZVPD single points in PySCF, in four functionals in SMD water, and in ωB97M-V also in C-PCM and a vacuum, 12 runs (3 to 22 atoms): 11 to 1,245 s each on 4 vCPUs (AMD EPYC).", "vibrations by B3LYP-D4 in C-PCM water, in PySCF, 5 runs (15 to 25 atoms): 182 to 1,412 s each on 16 vCPUs (AMD EPYC).", "a search for forms with more bound waters by a learned potential (OrbMol-v2, with a cheap continuum), with single points by B3LYP-D4 in C-PCM water in PySCF, 2 runs (21 to 28 atoms): 86 to 96 s each on 8 vCPUs (AMD EPYC, Intel Xeon).", "a search of outer waters by a learned potential (OrbMol-v2, with a cheap continuum), 9 runs (51 to 64 atoms): 575 to 1,657 s each on 32 vCPUs (AMD EPYC, Intel Xeon).", "relaxation with outer waters by B3LYP-D4 in C-PCM water, in PySCF, 9 runs (51 to 52 atoms): 500 to 1,146 s each on 16 vCPUs (AMD EPYC, Intel Xeon).", "a search of outer waters by a learned potential (OrbMol-v2, with a cheap continuum), with a closed-shell stand-in for the centre, 6 runs (51 to 64 atoms): 645 to 2,133 s each on 32 vCPUs (AMD EPYC, Intel Xeon).", "vibrations with outer waters by B3LYP-D4 in C-PCM water, in PySCF, 16 runs (51 to 64 atoms): 1,365 to 6,685 s each on 32 vCPUs (AMD EPYC, Intel Xeon).", "def2-TZVPD single points in PySCF, in three functionals in SMD water, 6 runs (51 to 52 atoms): 943 to 1,152 s each on 16 vCPUs (AMD EPYC, Intel Xeon).", "a search by a learned potential (OrbMol-v2, with a cheap continuum), with single points by B3LYP-D4 in C-PCM water in PySCF, 2 runs (16 to 34 atoms): 230 to 748 s each on 16 vCPUs (AMD EPYC).", "relaxation of the likeliest forms by B3LYP-D4 in C-PCM water, in PySCF, 3 runs (28 atoms): 544 to 1,197 s each on 16 vCPUs (AMD EPYC, Intel Xeon).", "a search by a learned potential (OrbMol-v2, with a cheap continuum), with single points and forces by B3LYP-D4 in C-PCM water in PySCF, 2 runs (31 to 34 atoms): 783 to 796 s each on 16 vCPUs (AMD EPYC, Intel Xeon).", "def2-TZVPD single points in PySCF, in four functionals in SMD water, and in ωB97M-V also in C-PCM and a vacuum, 9 runs (25 to 28 atoms): 634 to 1,253 s each on 8 vCPUs (AMD EPYC, Intel Xeon).", "relaxation with outer waters by B3LYP-D4 in C-PCM water, in PySCF, 6 runs (61 to 64 atoms): 882 to 1,578 s each on 32 vCPUs (AMD EPYC, Intel Xeon).", "def2-TZVPD single points in PySCF, in three functionals in SMD water, 3 runs (61 to 64 atoms): 1,253 to 1,980 s each on 32 vCPUs (AMD EPYC, Intel Xeon)."]}